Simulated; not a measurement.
{"formula": "YBi15O24", "space_group": "Pm", "property": "surface energy and band edges", "of": {"face": "(0 1 1)", "terminations": ["2 O, with O at 0.16 Å and 2 O at 0.59 Å beneath it as cut", "O, with 2 O at 0.15 Å and 3 O at 0.73 Å beneath it as cut"]}, "method": {"name": "r²SCAN on a slab, with HSE06 for the band edges that are marked so", "program": "dft", "known_error": "In our tests on ten faces, ionisation energies were on average 0.4 eV off in HSE06 and 0.8 in r²SCAN, and up to 1.1 and 1.7 too low (MgO), and seven faces' affinities 0.3 and 0.4 eV off on average, and up to 0.9 and 1.2; the surface energy is untested."}, "notes": ["The slab's two sides differ, so its energy and stress are their means, and any pair of numbers is in the order of the terminations.", "The slab is bare and stoichiometric. A learned potential (PET-OMat) chose its cut and starting positions, from which r²SCAN relaxed it, with its middle held. A reconstruction may have been missed.", "The remaining notes are on the crystal's structure and ground state.", "The gap in r²SCAN is typically 20 to 30% too narrow, by our tests.", "With spin–orbit coupling a gap in r²SCAN is usually too narrow, so it needn't be nearer the real one than the gap without."], "caution": "Some of these results are doubtful; see the notes after them.", "values": {"mean_surface_energy_J_per_m2": 0.4, "ionisation_energy_eV": [5.7, 5.71], "electron_affinity_eV": [3.73, 3.74], "ionisation_energy_hse06_eV": [6.15, 6.14], "electron_affinity_hse06_eV": [3.59, 3.59], "mean_tensile_surface_stress_averaged_over_directions_N_per_m": 0.1, "outer_atoms_move_out_from_slab_middle_A": [{"O": 0.0}, {"O": -0.07}]}, "structure": {"cell": {"a": 7.856, "b": 7.679, "c": 11.31, "beta": 91.13}, "sites": [["Y", "1a", -0.0014, 0, -0.0043], ["Bi", "1a", 0.0303, 0, 0.5055], ["Bi", "1a", 0.5288, 0, 0.0175], ["Bi", "1a", 0.5477, 0, 0.5073], ["Bi", "1b", 0.0481, 0.5, 0.5064], ["Bi", "1b", 0.0587, 0.5, 0.0184], ["Bi", "1b", 0.5334, 0.5, 0.5184], ["Bi", "1b", 0.5373, 0.5, 0.0153], ["Bi", "2c", 0.2705, 0.2498, 0.26], ["Bi", "2c", 0.2916, 0.252, 0.7618], ["Bi", "2c", 0.7745, 0.2451, 0.2566], ["Bi", "2c", 0.7902, 0.2476, 0.7599], ["O", "1a", 0.7703, 0, 0.0922], ["O", "1a", 0.7851, 0, 0.3375], ["O", "1a", 0.7918, 0, 0.588], ["O", "1a", 0.7922, 0, 0.8369], ["O", "1b", 0.2723, 0.5, 0.1852], ["O", "1b", 0.2927, 0.5, 0.4349], ["O", "1b", 0.2898, 0.5, 0.6863], ["O", "1b", 0.2943, 0.5, 0.9343], ["O", "2c", 0, 0.2768, 0.8866], ["O", "2c", 0.0953, 0.2031, 0.6308], ["O", "2c", 0.1033, 0.2015, 0.117], ["O", "2c", 0.4882, 0.2039, 0.1438], ["O", "2c", 0.4937, 0.1999, 0.6388], ["O", "2c", 0.602, 0.2973, 0.3948], ["O", "2c", 0.5997, 0.2996, 0.8903], ["O", "2c", 0.9969, 0.3002, 0.3742]], "relaxed_in": "r²SCAN", "starting_structure": "a calculated one from the Materials Project", "slab": {"atoms": 120, "thickness_A": 19.1, "surface_cell": {"a": 7.86, "b": 13.67, "gamma": 90.9}}}, "ground_state": {"method": "r²SCAN", "program": "dft", "energy_above_hull_meV_per_atom": 34, "magnetic_order": "none"}, "notes_on_the_results": {"notes": ["Relaxing forms new Bi–O bonds of 2.06 Å in place of severed ones.", "It moves O atoms by up to 2.7 Å, so the values are of a face that has rearranged, and may no longer end as it was cut.", "The surface energy isn't converged with thickness: a thinner slab gives 0.48 J/m².", "Relaxed in a learned potential, the crystal itself gains a little by distorting, which may have lowered this surface energy by up to 0.03 J/m².", "The surface stress isn't converged with thickness: a thinner slab gives -0.3 N/m.", "The cut breaks 6.5 Bi–O (2.09 to 2.65 Å) and 0.9 Y–O (2.22 Å) bonds per nm², besides 3.7 Bi–O (2.70 to 2.75 Å) contacts, for the two new faces together.", "The values leave out spin–orbit coupling, which takes the crystal's gap from 1.97 to 1.85 eV, and can move both band edges.", "Another cut of this face, which the learned potential puts about as low or lower, wasn't calculated to the end or failed a check.", "The remaining notes are on the crystal's structure and ground state.", "The ground state's band edges weren't searched for again with spin–orbit coupling, so its gap with that may be too wide."]}, "run_times": {"this_property": ["The learned potential PET-OMat, first guess at the structure, which DFT may not use (40 atoms): 12 s on 4 vCPUs (AMD EPYC).", "The learned potential PET-OMat, screening and relaxations of candidate slabs, 5 runs (at most 128 atoms): from 3.6 min (1 face) to 23 min (14 faces) on 16 vCPUs (AMD EPYC), summing to 42 min.", "r²SCAN single point, 7 runs: from 47 s (80 atoms, 2 k-points, cell with vacuum) to 8.9 min (120 atoms, 6 k-points, cell with vacuum) on 4 vCPUs, summing to 27 min.", "r²SCAN single point, 4 runs: from 9 s (200 atoms, 6 k-points, cell with vacuum) to 29 s (200 atoms, 20 k-points, cell with vacuum) on one H100 GPU, summing to 65 s.", "r²SCAN single point, 10 runs: from 55 s (120 atoms, 2 k-points, cell with vacuum) to 13 min (120 atoms, 28 k-points, cell with vacuum) on 16 vCPUs, summing to 39 min.", "r²SCAN single point, 4 runs: from 42 s (40 atoms, 28 k-points) to 4.2 min (120 atoms, 4 k-points, cell with vacuum) on 4 vCPUs, summing to 8.2 min.", "r²SCAN relaxation in a fixed cell, 3 runs (cell with vacuum): from 1.7 min (80 atoms, 6 k-points, 12 steps) to 23 min (200 atoms, 4 k-points, 26 steps) on 16 vCPUs (AMD EPYC), summing to 28 min.", "r²SCAN single point with band energies (120 atoms, 6 k-points, bands at 17 k-points, cell with vacuum): 2.5 min on 16 vCPUs (AMD EPYC).", "r²SCAN single point with band energies, 2 runs (40 atoms, bands at 1 k-point): 23 s (12 k-points) and 77 s (18 k-points) on 4 vCPUs (Intel Xeon).", "r²SCAN single point with band energies (200 atoms, 4 k-points, bands at 14 k-points, cell with vacuum): 17 s on one H100 GPU.", "HSE06 single point with band energies (40 atoms, 18 k-points, bands at 1 k-point): 55 s on 32 vCPUs (Intel Xeon).", "HSE06 single point, 2 runs (2 k-points, cell with vacuum): 1.7 min (80 atoms) and 6.8 min (120 atoms) on 16 vCPUs.", "r²SCAN relaxation in a fixed cell (120 atoms, 4 k-points, cell with vacuum, 16 steps): 4.0 min on 16 vCPUs (AMD EPYC).", "Together these used 36 vCPU-hours and 82 s of an H100.", "These runs were for 7 cuts of its faces together."]}}